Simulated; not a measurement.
{"film": "amorphous In–Ga–Zn oxide (In:Ga:Zn = 3:1:2)", "defect": "one H in an oxygen vacancy", "method": "Plane-wave PAW DFT in our DFT code, at the one k-point (¼, ¼, ¼) and at the film's own fixed lattice. r²SCAN found the structures, with the middle of a smooth cutoff at 330 eV in the searches and then at 540 eV. HSE06, DD-PBE0 and HISS are single points at those structures, at 510 eV. DD-PBE0 has 1/ε∞ = 0.26 of exact exchange, by the film's calculated ε∞, and HISS is a double range-separated hybrid. An even number of electrons was relaxed without spin, and then tested for a lower magnetic state in r²SCAN, but in the hybrids only at saddles with a narrow gap. \"HSE06, relaxed\" is no single point, but has each structure converged again in HSE06. At each charge DFT relaxed starting structures about the site, and for a full shell that stayed there a learned potential proposed more. The lowest form at the site was taken, which needn't be the lowest in the cell. Where hops were searched, it then settled, step by step, into any lower minimum that it reaches with its electrons kept, either over less than 0.2 eV or, if that minimum is no hop away, by a way no higher than its lowest hop. Values are for the settled form unless they say otherwise. Only forms with the H on metal were searched, and a hydroxyl beside trapped electrons may lie lower. Further electrons count as the defect's if a metal within 4.2 Å of the H has a good share of them, so their trap may be a new bond beside it. Some starts at −1 moved metals or an O by 1 to 3 Å to make room for one, and how fast such a form arises is unknown. The learned potential followed up only the first round of those starts, and only where that gave a new or lower form. A formation energy has the Fermi level at the conduction edge, counts O from ½O₂ and H from ½H₂ at rest, and has Kumagai and Oba's correction for a charge's images. A level (q/q′) is the Fermi level at which those charges tie. Levels are counted from the same method's conduction edge in the perfect cell, with its atoms at rest, so a negative one is in the gap and a positive one in the band. A hop moves an O or H by over 1.5 Å to another site, or changes what an H is bonded to. It keeps any trapped electrons at every minimum and saddle on its way, and in r²SCAN has a barrier back of at least 0.15 eV. Its barrier is r²SCAN's highest saddle over the start, with no zero-point energy or correction for images. Where it has several, those within 0.1 eV of that one were tested too, and some lower ones, as where its prefactor is large. Its rate adds the waiting time over any of them that lengthens the wait by a quarter or more in some method. An untested one may still be the slowest. A rate is along that one way, and counts no time in any minimum but the start. A hop's end may fall further. A single hop may be undone, so these aren't the activation energies of diffusion. Rates are from harmonic transition-state theory with quantum modes and no thermal expansion, times Skodje and Truhlar's tunnelling factor for a parabolic barrier. A prefactor is one saddle's rate divided by exp(−barrier/kT), so it includes the zero-point energy, which the barrier leaves out. Every method's rate has r²SCAN's prefactor, in which any other mode within 15 cm⁻¹ of zero counts as 15. A site that has no such form, as one that traps nothing, has no value. A hop is a site's lowest of its sort in r²SCAN, even where the defect would sooner ionise. A site has no value where none of that sort was converged, and may have none where its search suggests a lower one, so those that have one needn't be typical. Nor has it one in a method in which the hop is shallow, with a filled level at its start or a counted saddle over the conduction edge or within 0.3 eV of it. Two sites of a cell that give the same values, as where they lead to one form, count once. Each quantity is over the sites that have it in all the methods shown, and a method that lacks over a fifth of its sites isn't shown. Sites are grouped by the metals about the vacant site, the hydroxyl's O or the hydride, and for a level about the O that was taken out.", "film's_making": "The film is modelled by 7 cubic, periodic and stoichiometric cells of 168 atoms, with no surface and no hydrogen of their own. A learned potential cooled each from a melt, at 10 K/ps from 1,900 to 700 K, at no pressure. 1 more of this film's cells was dropped for beginning to crystallise. r²SCAN relaxed the cells to zero pressure, though a cube keeps a shear stress of about 1 GPa, and aged them: it put a vacancy (neutral, and +2) or a proton at each O, or a hydride beside each metal atom, relaxed, undid that and relaxed again, and kept any form that was over 0.04 eV lower with no O–O or metal–metal bond. A wider search can still find lower ones. A sputtered or ALD film isn't made so, and its structure may differ.", "known_errors": {"levels": "At 34 sites r²SCAN's search was repeated with twice the effort and another seed. Of their 60 forms, 49 kept their energy within 0.05 eV. Seven came out lower, by up to 0.4 eV (about 30% of r²SCAN's gap), and four higher, by up to 0.75. Forms in five compositions were relaxed again in cells eight times as large, in r²SCAN at the lower cutoff and with no new search. Some bare vacancies then gave their electrons to the band, and fell by 0.4 to 1.5 eV (30% of r²SCAN's gap or more), so the small cell can hold forms that a film wouldn't. They were all three neutral ones whose filled level lay within 0.3 eV of the conduction edge, three of 13 from there to 0.7, and seven of nine at +1 within 0.6, but none of 13 deeper forms. With electrons kept at the defect, 39 levels moved by 0.05 eV (root mean square; 4% of that gap), and 81 formation energies by 0.06, but 20 others, in which more than five atoms move over 0.5 Å, by 0.18 (15%). At the same structures, 16 r²SCAN levels differed in VASP by 0.04 eV, and 40 formation energies by 0.07 (root mean squares; 3 and 5% of the gap). From each method's conduction edge, 29 levels lay on average 0.57 eV higher in r²SCAN than in the RPA with G₀W₀'s edge, and 0.40 higher in HSE06 (19 and 14% of G₀W₀'s gap). DD-PBE0's and HISS's differed from the RPA's by 2 and 5% of it (root mean squares), though their gaps are 17% wider. Those tests were made before starts that rearrange the film were added at −1. With about twice the starts, that form's energy then stayed within 0.05 eV at 11 of 16 sites, fell at two, by up to 0.7 eV (about half of r²SCAN's gap), and rose at three, by up to 0.5. In cells eight times as large, 20 forms with two electrons trapped beside one H were relaxed again too. Five of the nine whose filled level lay over r²SCAN's conduction edge or within 0.3 eV of it gave them to the band, but none of 11 deeper ones. With their electrons kept, their levels moved by 0.05 eV (root mean square; 3% of r²SCAN's gap). ", "hops": "At 34 sites r²SCAN's search was repeated with twice the effort and another seed. Of their 50 lowest barriers, 37 stayed within 0.05 eV. The rest moved by a median of 24%, and three several-fold, mostly as the defect began in another form. At the full cutoff and with opposite finite differences, 12 hops' r²SCAN prefactors moved by 0.08 of a decade (root mean square; 20%), but the harmonic approximation itself wasn't tested. Converged again in cells eight times as large, in r²SCAN at the lower cutoff, 61 barriers moved by 0.10 eV (root mean square; 12% of their mean), and most where the defect rearranges the film widely. Nine more had saddles whose filled level lay over r²SCAN's conduction edge or within 0.3 eV of it, and at least four of those ionised. Even with their electrons kept at the defect, the nine fell by 25% on average (17% in HSE06 at those structures), and two by over 75%. At the same structures, 31 r²SCAN barriers differed in VASP by 0.05 eV (root mean square; 6%). Against the RPA at the same structures, 36 barriers of defects with H were on average 12% lower in r²SCAN, and 7 to 8% in HSE06 and DD-PBE0, while HISS's scattered by 12%. For 24 of bare vacancies, the root mean square difference was 5% in HSE06 and DD-PBE0, 10% in r²SCAN and 14% in HISS."}, "lab_check": {"levels": "We found no measured thermodynamic level or formation energy of this defect in an amorphous film, so those and their trends with composition are unchecked. In crystalline ZnO, r²SCAN makes H on an O site a shallow donor, as is observed. Five of hydrogen's harmonic wavenumbers in crystalline ZnO and In₂O₃ were 5.3% from measured ones in r²SCAN (root mean square, with the stretches' anharmonicity taken out), which just misses our bar of 5%. This defect's two were 8% low and 5% high. HSE06's gap of amorphous InGaZnO₄ is 21% under measured ones, and DD-PBE0's and HISS's are 8 to 9% over.", "hops": "We found no measured barrier or rate that is known to be this defect's, so these values are unchecked. Models of films' anneals and transistors' drift that were built on like calculations have missed their tests against measurements."}, "density_g/cm³": 6.19, "sites": "21 in 7 cells, each chosen at random, apart from its cell's others", "of_which_are_in_a_lower_form_of_their_cell,_to_which_the_defect_led,_and_needn't_be_typical": 2, "mean_gap_eV": {"DD-PBE0": 2.98, "HISS": 3.1}, "other_sites_by_their_stable_charge_at_the_conduction_edge,_before_any_hop": {"DD-PBE0": {"+1": 21}, "HISS": {"+1": 21}}, "the level (+1/−1) from the conduction edge, in eV": {"sites": 19, "mean": {"DD-PBE0": 0.6, "HISS": 0.65}, "standard_deviation": {"DD-PBE0": 0.23, "HISS": 0.25}, "least": {"DD-PBE0": 0.06, "HISS": 0.05}, "most": {"DD-PBE0": 1.07, "HISS": 1.14}, "note": "At 15 of those 19 sites it rests on a form that is shallow in r²SCAN, with a filled level over the conduction edge or within 0.3 eV of it, and half or more of such forms ionised in a larger cell."}, "the level (+1/−1) from the conduction edge once each charge has made the most downhill of its lowest few hops, if any, in eV": {"sites": 18, "mean": {"DD-PBE0": 0.71, "HISS": 0.75}, "standard_deviation": {"DD-PBE0": 0.17, "HISS": 0.18}, "least": {"DD-PBE0": 0.5, "HISS": 0.45}, "most": {"DD-PBE0": 1.07, "HISS": 1.14}, "note": "At 15 of those 18 sites it rests on a form that is shallow in r²SCAN, with a filled level over the conduction edge or within 0.3 eV of it, and half or more of such forms ionised in a larger cell."}, "the formation energy at charge +1, in eV": {"sites": 20, "mean": {"DD-PBE0": 3.09, "HISS": 3.33}, "standard_deviation": {"DD-PBE0": 0.26, "HISS": 0.29}, "least": {"DD-PBE0": 2.67, "HISS": 2.85}, "most": {"DD-PBE0": 3.6, "HISS": 3.9}}, "the formation energy at charge −1, in eV": {"sites": 20, "mean": {"DD-PBE0": 4.29, "HISS": 4.64}, "standard_deviation": {"DD-PBE0": 0.38, "HISS": 0.45}, "least": {"DD-PBE0": 3.5, "HISS": 3.67}, "most": {"DD-PBE0": 5.04, "HISS": 5.42}, "note": "At 15 of those 20 sites it rests on a form that is shallow in r²SCAN, with a filled level over the conduction edge or within 0.3 eV of it, and half or more of such forms ionised in a larger cell."}, "the trapped electrons' Kohn–Sham level, where it's the highest filled one, at charge −1, from the conduction edge, in eV": {"sites": 20, "mean": {"DD-PBE0": -1.3, "HISS": -1.06}, "standard_deviation": {"DD-PBE0": 0.45, "HISS": 0.54}, "least": {"DD-PBE0": -2.14, "HISS": -2.02}, "most": {"DD-PBE0": -0.39, "HISS": 0.04}, "note": "It leaves out any site whose level is buried in the valence band in one of these methods, and so may be too shallow. At 15 of those 20 sites it rests on a form that is shallow in r²SCAN, with a filled level over the conduction edge or within 0.3 eV of it, and half or more of such forms ionised in a larger cell."}, "the energy of filling the same site's vacancy from H₂, from charge 0 to +1, for each H and with electrons at the conduction edge, in eV": {"sites": 14, "mean": {"DD-PBE0": -0.25, "HISS": -0.4}, "standard_deviation": {"DD-PBE0": 0.47, "HISS": 0.52}, "least": {"DD-PBE0": -1.06, "HISS": -1.28}, "most": {"DD-PBE0": 0.67, "HISS": 0.59}}, "the energy of filling the same site's vacancy from H₂, from charge +2 to +1, for each H and with electrons at the conduction edge, in eV": {"sites": 17, "mean": {"DD-PBE0": -0.5, "HISS": -0.55}, "standard_deviation": {"DD-PBE0": 0.48, "HISS": 0.57}, "least": {"DD-PBE0": -1.54, "HISS": -1.61}, "most": {"DD-PBE0": 0.1, "HISS": 0.34}}, "the barrier of the lowest hop found at charge +1 (from H on metal to a hydroxyl), in eV": {"sites": 17, "mean": {"DD-PBE0": 1.3, "HISS": 1.47}, "standard_deviation": {"DD-PBE0": 0.46, "HISS": 0.52}, "least": {"DD-PBE0": 0.39, "HISS": 0.43}, "most": {"DD-PBE0": 2.08, "HISS": 2.29}, "note": "In r²SCAN the defect would probably ionise first at 5 of them."}, "log10 of the rate per second of the lowest hop found at charge +1 (from H on metal to a hydroxyl), at 100 °C": {"sites": 17, "mean": {"DD-PBE0": -3.1, "HISS": -5.4}, "standard_deviation": {"DD-PBE0": 5.8, "HISS": 6.5}}, "log10 of the rate per second of the lowest hop found at charge +1 (from H on metal to a hydroxyl), at 250 °C": {"sites": 17, "mean": {"DD-PBE0": 1.6, "HISS": 0.0}, "standard_deviation": {"DD-PBE0": 4.1, "HISS": 4.6}}, "log10 of the rate per second of the lowest hop found at charge +1 (from H on metal to a hydroxyl), at 400 °C": {"sites": 17, "mean": {"DD-PBE0": 4.3, "HISS": 3.0}, "standard_deviation": {"DD-PBE0": 3.2, "HISS": 3.5}}, "the barrier of the lowest hop found at charge +1 (H moves among the metals), in eV": {"sites": 14, "mean": {"DD-PBE0": 1.53, "HISS": 1.58}, "standard_deviation": {"DD-PBE0": 0.45, "HISS": 0.53}, "least": {"DD-PBE0": 0.87, "HISS": 0.86}, "most": {"DD-PBE0": 2.18, "HISS": 2.39}, "note": "In r²SCAN the defect would probably ionise first at 5 of them."}, "log10 of the rate per second of the lowest hop found at charge +1 (H moves among the metals), at 100 °C": {"sites": 14, "mean": {"DD-PBE0": -8.0, "HISS": -8.7}, "standard_deviation": {"DD-PBE0": 5.3, "HISS": 6.2}}, "log10 of the rate per second of the lowest hop found at charge +1 (H moves among the metals), at 250 °C": {"sites": 14, "mean": {"DD-PBE0": -2.1, "HISS": -2.6}, "standard_deviation": {"DD-PBE0": 3.6, "HISS": 4.3}}, "log10 of the rate per second of the lowest hop found at charge +1 (H moves among the metals), at 400 °C": {"sites": 14, "mean": {"DD-PBE0": 1.2, "HISS": 0.8}, "standard_deviation": {"DD-PBE0": 2.7, "HISS": 3.2}}}